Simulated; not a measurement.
{"formula": "BiPt3O8", "space_group": "P6_3mc", "property": "band gap", "method": {"name": "HSE06, without phonons or spin–orbit coupling, but for the values that name the coupling", "program": "dft", "known_error": "In our tests HSE06 closed several narrow gaps, of up to 0.3 eV, and an optical one of 0.75 eV. A zero can also be false where the real crystal has a lower symmetry."}, "notes": ["The calculation keeps the crystal's symmetry, so it could miss a gap that needs orbitals or charges to order, or atoms to pair."], "caution": "The crystal's structure or ground state is in some doubt; see the notes after the results.", "structure": {"cell": {"a": 6.219, "c": 9.694}, "sites": [["Bi", "2b", "1/3", "2/3", 0], ["Pt", "6c", 0.1674, 0.8326, 0.2912], ["O", "2a", 0, 0, 0.1935], ["O", "2b", "1/3", "2/3", 0.3906], ["O", "6c", 0.1463, 0.8537, 0.9027], ["O", "6c", 0.4818, 0.5182, 0.1821]], "relaxed_in": "r²SCAN", "starting_structure": "a calculated one from the Alexandria database"}, "values": {"band_gap_eV": 0.0, "band_gap_with_spin_orbit_eV": 0.0}, "ground_state": {"method": "r²SCAN", "program": "dft", "energy_above_hull_meV_per_atom": 83, "band_gap_eV": 0.0, "band_gap_with_spin_orbit_eV": 0.0, "magnetic_order": "none"}, "notes_on_the_results": {"notes": ["The valence and conduction bands overlap, by at least 0.20 eV.", "When HSE06 is made self-consistent with spin–orbit coupling, any gap is still under 0.05 eV.", "The remaining notes are on the crystal's structure and ground state.", "The ground state's bands, in r²SCAN, touch or overlap only slightly, and that functional can close a real gap."]}, "run_times": {"this_property": ["HSE06 single point with band energies (24 atoms, 75 k-points, bands at 6 k-points): 1.7 min on 16 vCPUs (AMD EPYC).", "HSE06 single point (24 atoms, 75 k-points): 44 s on 16 vCPUs (AMD EPYC).", "HSE06+SOC single point with band energies (24 atoms, 75 k-points, bands at 3 k-points): 17 min on 16 vCPUs (AMD EPYC).", "Together these used 5.0 vCPU-hours."]}}